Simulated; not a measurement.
{"formula": "InHfF6", "space_group": "Fm-3m", "property": "refractive index and optical absorption", "method": {"name": "r²SCAN by independent particles, moved to HSE06's gap, without excitons, local fields, phonons or spin–orbit coupling", "program": "dft", "known_error": "We have no test on magnets, and in our tests on 54 other crystals with direct gaps over 1.2 eV, it missed the refractive index measured below the gap by 3% on average."}, "notes": ["In a magnet one shift for all transitions is crude, and those within an ion's own shell, which colour many such crystals, are missing. Its magnetic order, with its orbitals, has less symmetry than the given structure, and so adds to any difference between polarisations. Domains, or warmth, would average that part out.", "The onsets share the error of HSE06's gap. We have no test on such magnets, and in our tests on 44 magnetic insulators of 3d metals HSE06 missed the measured gap by 0.7 eV on average.", "The remaining notes are on the crystal's structure and ground state.", "r²SCAN can choose the wrong magnetic order, or give one to a crystal that really has none."], "caution": "Some of these results are doubtful; see the notes after them.", "structure": {"cell": {"a": 8.618}, "sites": [["In", "4a", 0, 0, 0], ["Hf", "4b", 0.5, 0.5, 0.5], ["F", "24e", 0.2675, 0, 0]], "relaxed_in": "r²SCAN", "starting_structure": "a calculated one from the Alexandria database"}, "values": {"refractive_index_at_long_wavelengths": 1.76, "electronic_permittivity": 3.11, "refractive_index_at_589_nm": 0.61, "abbe_number": null, "onset_of_direct_absorption_at_1_per_μm_eV": 1.66, "onset_above_band_gap_eV": 0.09, "onset_of_direct_absorption_at_10_per_μm_eV": 1.66, "direct_absorption_at_589_nm_per_μm": 0, "efficiency_of_an_ideal_solar_cell_0.5_μm_thick_by_direct_absorption_percent": 10.5}, "ground_state": {"method": "r²SCAN", "program": "dft", "energy_above_hull_meV_per_atom": 166, "magnetic_order": "antiferromagnetic"}, "notes_on_the_results": {"notes": ["Every transition is moved up by 0.80 eV, which makes the least direct gap 1.66 eV, as in HSE06. The band gap in HSE06 is 1.57 eV, and without phonons nothing is absorbed between the two.", "The transition across r²SCAN's least direct gap is weak: its Kane energy 2|p|²/m is 0.43 eV, as a mean over polarisations. No transition at that point up to 3.0 eV higher has a mean Kane energy of 1 eV. But absorption is strong just above that gap, so the transition across the least direct gap doesn't describe the edge.", "Up to 9 eV, the mean ε₂, smoothed by 0.1 eV, has 6 peaks, of which the lowest in energy and the most prominent are 8.6 at 1.7 eV, 2.7 at 5.4 eV, 2.1 at 6.5 eV and 0.84 at 8.1 eV.", "The mean index rises by 0.9744 from 656 to 486 nm, for an Abbe number of -0.4, which doesn't count, since the crystal absorbs at or near those wavelengths.", "The mean indices, the absorption, its onsets and the efficiency are from n and k averaged over the three principal polarisations, whose permittivities are the eigenvalues of the complex tensor. The electronic permittivity is the mean of those eigenvalues in the static limit, and so needn't be the mean index squared.", "Sunlight (AM1.5G) offers 26.6 mA/cm² above the band gap of 1.57 eV, of which a film 500 nm thick on a mirror, with no reflection at its front, absorbs 9.2 by direct transitions. With only the radiative loss of a perfect absorber with that gap, a film's efficiency would be 10.5%.", "At photon energies where a polarisation has a negative ε₁ and an ε₂ under 0.05, it reflects light and hardly absorbs it, so its k counts as zero in the absorption, the onsets and the efficiency. That holds for a uniform film, and for these smeared lines, which have no far tails. Lines with tails could absorb much of that light, and so could a film of very fine grains, unless all three ε₁ are negative. Counting that k would raise the efficiency from 10.5 to 12.0%.", "The order of its spins splits polarisations that the given structure makes alike, so the spread of the onsets is unsure, and the birefringence may owe something to that order.", "The remaining notes are on the crystal's structure and ground state.", "Where a spin is spread over several atoms, as here, the gap in r²SCAN was typically about half of HSE06's in our tests."]}, "run_times": {"this_property": ["HSE06 single point with band energies (16 atoms, 25 k-points, bands at 5 k-points, spin-polarised): 30 s on 16 vCPUs (AMD EPYC).", "r²SCAN single point with independent-particle optics (16 atoms, 256 k-points, 153 bands, k·p interpolation between the k-points, spin-polarised): 43 s on 16 vCPUs (AMD EPYC).", "r²SCAN single point with independent-particle optics (16 atoms, 256 k-points, 1 k-point for the optics, 33 empty bands, spin-polarised): 36 s on 16 vCPUs (AMD EPYC).", "Together these used 29 vCPU-minutes."]}}